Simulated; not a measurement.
{"formula": "Na3GaF6", "space_group": "P2_1/c", "property": "refractive index and optical absorption", "method": {"name": "r²SCAN by independent particles, moved to HSE06's gap, without excitons, local fields, phonons or spin–orbit coupling", "program": "dft", "known_error": "In our tests on 54 crystals with direct gaps over 1.2 eV, it missed the refractive index measured below the gap by 3% on average, while Abbe numbers were about a quarter too high, and absorption near the edge was often only half the measured."}, "notes": ["The onsets rest on HSE06's gap, which is too narrow in such halides, and leave out excitons, which lower a real edge and so take back part of that error. In our tests on five, that gap lay from 1.5 eV under the measured edge of absorption to 0.3 above it.", "The remaining notes are on the crystal's structure and ground state.", "The gap of a halide in r²SCAN is typically 25 to 35% too narrow, by our tests."], "values": {"refractive_index_at_long_wavelengths": 1.37, "electronic_permittivity": 1.88, "refractive_index_at_589_nm": 1.38, "birefringence_at_long_wavelengths": 0.002, "birefringence_at_589_nm": 0.002, "abbe_number": 110, "onset_of_direct_absorption_at_1_per_μm_eV": 8.8, "onset_above_band_gap_eV": 0.2, "onset_of_direct_absorption_at_10_per_μm_eV": 9.13, "direct_absorption_at_589_nm_per_μm": 0, "efficiency_of_an_ideal_solar_cell_0.5_μm_thick_by_direct_absorption_percent": 0.0}, "structure": {"cell": {"a": 5.418, "b": 5.68, "c": 9.478, "beta": 124.32}, "sites": [["Na", "2a", 0, 0, 0], ["Na", "4e", 0.2255, 0.0613, 0.7449], ["Ga", "2d", 0.5, 0, 0.5], ["F", "4e", 0.1636, 0.1774, 0.4479], ["F", "4e", 0.2608, 0.7232, 0.4281], ["F", "4e", 0.3928, 0.0547, 0.2745]], "relaxed_in": "r²SCAN", "starting_structure": "a calculated one from the Open Quantum Materials Database"}, "ground_state": {"method": "r²SCAN", "program": "dft", "energy_above_hull_meV_per_atom": 0, "magnetic_order": "none"}, "notes_on_the_results": {"notes": ["Every transition is moved up by 1.44 eV, which makes the least direct gap 8.66 eV, as in HSE06. The band gap in HSE06 is 8.60 eV, and without phonons nothing is absorbed between the two.", "The transition across r²SCAN's least direct gap, at Γ, is forbidden or nearly so: its Kane energy 2|p|²/m is under 0.01 eV. The first transition at that point whose mean Kane energy is 1 eV or more lies 0.12 eV higher.", "Some polarisation reaches 1 per μm at 8.77 eV, and at 8.88 eV all of them do, a spread of 0.12 eV. The first polarisation lies perpendicular to the ab plane and the last at 4° from a, 88° apart.", "Up to 16 eV, the mean ε₂, smoothed, has peaks of 1.1 at 11.2 eV, 1.2 at 13.3 eV and 1.3 at 15.0 eV."]}, "run_times": {"this_property": ["HSE06 single point with band energies (20 atoms, 24 k-points, bands at 4 k-points): 27 s on 16 vCPUs (AMD EPYC).", "r²SCAN single point with independent-particle optics, 2 runs (20 atoms, 72 k-points): 22 s (1 k-point for the optics, 42 empty bands) and 5.4 min (62 empty bands) on 4 vCPUs (AMD EPYC).", "Together these used 30 vCPU-minutes."]}}